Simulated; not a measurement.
{"material": "amorphous Sn₆₃Hf₁₉Al₁₀In₈ oxide", "family": "amorphous oxide semiconductors", "design": {"base": "Sn", "second": "Al", "second_percent": 10, "third": "In", "third_percent": 8, "fourth": "Hf", "fourth_percent": 19}, "nominal_atomic_percent": {"Al": 3.44, "Hf": 6.53, "In": 2.75, "O": 65.64, "Sn": 21.65}, "method": "One cell of this glass, which learned potentials quenched from the melt and DFT then relaxed. One cell's values scatter about the glass's. Springs kept the hot anions from pairing. So fast a quench leaves more disorder than a real glass has, and the composition may really crystallise or unmix. VASP then calculated the cells in r²SCAN+rVV10 at one k-point, without spin. A cell counts as relaxed if no force is over 0.15 eV/Å. A learned potential proposes how the ions follow a strain or a field, and directions in which it slides are pinned. That can leave one cell's modulus a fifth too high. The moduli are Voigt's averages, an upper bound. Neighbours are counted within 1.32 times the cation's usual distance to its three nearest anions, and their means are over the cations. The mean bond length averages each kind of bond's median. The formation energy is from the elements' crystals and molecules, whose runs had their own cutoff and k-meshes, with no correction. The electrons' responses are plain r²SCAN's. ε∞ is from our DFT code, by perturbation theory on a 3×3×3 mesh, with the cells as VASP had relaxed them. The ions' part of κ is VASP's, with Born charges from a finite field at one k-point. The spectrum is VASP's, of independent electrons on a 3×3×3 mesh, with the empty bands raised by HSE06's shift. Tauc's line is fitted where α is 30,000 to 200,000 per cm, and no gap is given where it ends well below the cells' lowest transitions. The index is at 633 nm, from our DFT code's ε∞, with that spectrum's dispersion.", "check_against_measurements": {"summary": "Against measurements on dense films and bulk glasses of oxides and oxynitrides, this method's mean error, and its root-mean-square error in a change, were: density 1% low and 5% (45 cases); Young's modulus 18% low and 21% (29 cases); index 1% high and 3% (34 cases); dielectric constant κ 3% low and 37% (76 cases); Tauc gap 13% low and 23% (31 cases, and 1 with no value). Over amorphous materials of all sorts, they were 1% high and 2% for 50 bond lengths, and 1% high and 13% for 53 coordination numbers. No formation energy or thermal conductivity was compared. Those cases had ε∞ from VASP's finite field at one k-point, so the index and κ with our DFT code's ε∞ haven't been compared with measurements.", "properties": {"density": {"bar": "met", "least_change_taken_as_resolved": "12%"}, "Young's modulus": {"bar": "missed, with an error in a change of 21% (23% among films), against a bar of 11% and 64% for predicting no change", "least_change_taken_as_resolved": "26%"}, "refractive index": {"bar": "missed, with an error in a change of 4.1% among films, against a bar of 3.5% and 19% for predicting no change", "least_change_taken_as_resolved": "7%"}, "dielectric constant κ": {"bar": "missed, with an error in a change of 37% (45% among films), against a bar of 15% and 90% for predicting no change", "least_change_taken_as_resolved": "57%"}, "mean bond length": {"bar": "missed, with an error in a change of 2.7% among films, against a bar of 2% and 22% for predicting no change", "least_change_taken_as_resolved": "4%"}, "mean coordination number": {"bar": "missed, with an error in a change of 13% (15% among films), against a bar of 10% and 69% for predicting no change", "least_change_taken_as_resolved": "17%"}}}, "atoms_in_the_cell": {"Al": 3, "Hf": 7, "In": 3, "O": 65, "Sn": 21}, "density_g_per_cm3": 7.031, "youngs_modulus_gpa": 156.386, "mean_coordination": 5.971, "mean_bond_length_angstrom": 2.075, "formation_energy_ev_per_atom": -2.269, "static_dielectric_constant": 15.938, "refractive_index": 2.084, "tauc_gap_ev": 2.874, "bulk_modulus_gpa": 125.169, "shear_modulus_gpa": 60.532, "electronic_dielectric_constant": 4.183, "hse06_gap_between_levels_at_gamma_ev": 2.727, "failures": [], "structure_from_the_learned_potential": {"cubic_cell_side_angstrom": 10.729, "positions_angstrom": {"Al": [[8.63, 8.255, 0.848], [3.328, 1.78, 4.428], [6.055, 1.87, 6.176]], "Hf": [[9.445, 6.099, 8.468], [6.634, 5.634, 0.257], [7.439, 3.241, 8.842], [10.53, 0.613, 2.412], [9.775, 8.624, 3.685], [8.51, 10.674, 6.066], [3.193, 7.58, 9.18]], "In": [[7.102, 1.04, 3.34], [4.582, 6.421, 5.552], [8.184, 0.882, 0.197]], "O": [[2.255, 2.167, 5.834], [8.525, 9.455, 10.163], [5.994, 9.879, 9.84], [9.252, 2.439, 9.448], [2.526, 8.2, 2.714], [9.953, 1.353, 5.527], [4.067, 0.121, 0.132], [3.776, 2.273, 9.534], [10.253, 9.062, 1.516], [10.134, 8.087, 8.446], [3.748, 5.818, 9.512], [4.92, 0.446, 7.218], [6.686, 10.681, 1.628], [7.517, 6.558, 8.774], [1.245, 1.336, 8.779], [2.067, 5.377, 1.576], [10.556, 6.793, 2.696], [9.947, 0.044, 7.73], [1.754, 0.168, 1.561], [8.5, 4.45, 7.506], [7.605, 5.673, 2.161], [5.335, 7.864, 2.62], [6.482, 0.087, 5.233], [2.042, 7.43, 7.674], [9.247, 6.813, 0.029], [1.444, 2.791, 0.359], [5.619, 2.949, 7.606], [1.655, 9.74, 9.871], [4.868, 2.509, 4.909], [5.032, 5.218, 1.468], [3.754, 8.396, 5.565], [9.243, 4.198, 4.275], [3.699, 4.914, 6.651], [6.197, 5.289, 4.528], [9.646, 9.089, 5.752], [1.559, 9.956, 6.365], [10.544, 6.063, 6.654], [0.905, 7.664, 4.837], [6.756, 7.766, 0.271], [4.946, 8.158, 8.087], [3.737, 5.603, 3.791], [7.273, 9.5, 7.32], [1.415, 7.33, 10.686], [10.683, 5.05, 9.662], [6.238, 7.754, 5.397], [6.524, 2.993, 2.47], [1.288, 4.611, 4.529], [0.754, 2.072, 3.234], [7.939, 4.142, 0.158], [10.376, 4.269, 1.753], [5.921, 4.498, 9.488], [3.81, 8.13, 0.475], [3.513, 0.102, 4.167], [8.798, 6.991, 4.628], [0.642, 9.972, 3.667], [10.257, 0.553, 0.253], [3.343, 2.902, 2.97], [7.398, 2.4, 4.944], [7.742, 1.733, 7.233], [6.651, 1.744, 9.963], [2.085, 3.943, 8.354], [8.872, 10.547, 3.75], [8.808, 1.846, 2.044], [0.072, 3.156, 7.074], [8.06, 8.322, 2.525]], "Sn": [[0.375, 3.13, 9.295], [0.477, 8.163, 6.731], [2.332, 1.055, 10.546], [4.152, 4.086, 8.572], [1.585, 8.952, 1.109], [1.548, 3.611, 2.363], [3.696, 6.632, 2.062], [10.438, 5.843, 4.515], [2.341, 9.296, 4.475], [7.011, 6.965, 3.647], [0.174, 6.0, 0.83], [1.823, 4.128, 6.384], [5.084, 4.019, 3.4], [5.404, 9.38, 6.306], [6.91, 8.408, 8.929], [5.417, 9.279, 1.028], [8.429, 3.834, 2.232], [0.787, 1.048, 6.766], [10.385, 9.934, 9.445], [5.107, 0.822, 9.186], [8.948, 3.105, 5.986]]}}, "structure_relaxed_by_dft": {"cubic_cell_side_angstrom": 10.714, "positions_angstrom": {"Al": [[8.608, 8.24, 0.84], [3.302, 1.825, 4.459], [6.037, 1.856, 6.172]], "Hf": [[9.435, 6.086, 8.466], [6.621, 5.639, 0.237], [7.406, 3.242, 8.821], [10.523, 0.617, 2.402], [9.764, 8.611, 3.684], [8.505, 10.673, 6.054], [3.181, 7.587, 9.179]], "In": [[7.085, 1.032, 3.329], [4.574, 6.402, 5.556], [8.179, 0.885, 0.182]], "O": [[2.236, 2.248, 5.855], [8.523, 9.426, 10.126], [5.992, 9.877, 9.826], [9.213, 2.406, 9.445], [2.529, 8.202, 2.71], [9.954, 1.35, 5.509], [4.071, 0.124, 0.162], [3.763, 2.271, 9.527], [10.236, 9.054, 1.504], [10.127, 8.046, 8.399], [3.735, 5.819, 9.509], [4.923, 0.441, 7.209], [6.688, 10.663, 1.614], [7.508, 6.546, 8.784], [1.246, 1.31, 8.786], [2.072, 5.373, 1.567], [10.545, 6.791, 2.671], [9.948, 0.046, 7.708], [1.753, 0.162, 1.553], [8.478, 4.459, 7.492], [7.595, 5.665, 2.142], [5.325, 7.868, 2.628], [6.469, 0.083, 5.222], [2.069, 7.438, 7.638], [9.242, 6.805, 0.009], [1.438, 2.777, 0.391], [5.597, 2.947, 7.597], [1.673, 9.703, 9.841], [4.867, 2.516, 4.912], [5.034, 5.224, 1.47], [3.76, 8.389, 5.53], [9.225, 4.176, 4.252], [3.638, 4.932, 6.653], [6.191, 5.267, 4.525], [9.634, 9.067, 5.746], [1.566, 9.959, 6.351], [10.688, 5.903, 6.642], [0.9, 7.645, 4.819], [6.745, 7.764, 0.276], [4.945, 8.155, 8.082], [3.729, 5.605, 3.793], [7.279, 9.481, 7.299], [1.41, 7.319, 10.654], [10.65, 5.024, 9.652], [6.244, 7.732, 5.402], [6.516, 2.976, 2.464], [1.287, 4.579, 4.482], [0.764, 2.058, 3.244], [7.936, 4.15, 0.128], [10.362, 4.264, 1.752], [5.889, 4.496, 9.468], [3.807, 8.12, 0.468], [3.498, 0.143, 4.182], [8.798, 6.956, 4.642], [0.64, 9.947, 3.653], [10.256, 0.547, 0.243], [3.342, 2.905, 2.972], [7.397, 2.373, 4.949], [7.719, 1.718, 7.236], [6.624, 1.757, 9.963], [2.052, 3.934, 8.38], [8.858, 10.531, 3.738], [8.802, 1.837, 2.034], [0.04, 3.129, 7.101], [8.057, 8.296, 2.527]], "Sn": [[0.355, 3.094, 9.322], [0.504, 8.164, 6.706], [2.341, 1.059, 10.545], [4.11, 4.089, 8.553], [1.576, 8.934, 1.108], [1.544, 3.622, 2.393], [3.69, 6.629, 2.063], [10.435, 5.817, 4.466], [2.348, 9.305, 4.462], [7.002, 6.944, 3.651], [0.182, 5.985, 0.819], [1.702, 4.254, 6.433], [5.075, 4.01, 3.388], [5.4, 9.362, 6.287], [6.903, 8.406, 8.91], [5.405, 9.272, 1.028], [8.413, 3.824, 2.211], [0.81, 1.079, 6.756], [10.384, 9.915, 9.419], [5.096, 0.826, 9.175], [8.942, 3.1, 5.977]]}}, "run_times": ["r²SCAN response to a field in our DFT code, 4 runs (99 to 102 atoms): 32 to 37 s each on one H100."]}